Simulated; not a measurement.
{"formula": "Ba4SrO5", "space_group": "I4/m", "property": "Bader charges", "method": {"name": "r²SCAN, with Bader's analysis of the density", "program": "our DFT code", "known_error": "In our tests on over 100 crystals, our DFT code's and VASP's mean charges of an element differed by 0.01 e in the median, and by about 0.3 e at most, in perchlorates, where our DFT code's match a calculation with all the electrons."}, "notes": ["A Bader charge is not an oxidation state: in a salt it's usually smaller, and in an alloy it also counts how the atoms share the space.", "Our own script averages the atoms' charges, and gives any maximum of the density on a bond between two like atoms of a non-metal or metalloid to those atoms.", "The remaining notes are on the crystal's structure and ground state.", "The gap in r²SCAN is typically 20 to 30% too narrow, by our tests."], "values": {"mean_charges_e": {"Ba": 1.48, "Sr": 1.55, "O": -1.49}, "mean_basin_volumes_Å3": {"Ba": 24.7, "Sr": 18.0, "O": 17.6}}, "structure": {"cell": {"a": 8.648, "c": 5.472}, "sites": [["Ba", "8h", 0.2024, 0.3985, 0], ["Sr", "2a", 0, 0, 0], ["O", "2b", 0, 0, 0.5], ["O", "8h", 0.0953, 0.7137, 0]], "relaxed_in": "r²SCAN", "starting_structure": "a calculated one from the Alexandria database"}, "ground_state": {"method": "r²SCAN", "program": "our DFT code", "energy_above_hull_meV_per_atom": 15, "magnetic_order": "none"}, "run_times": {"this_property": ["Our DFT code, r²SCAN single point with Bader charges (10 atoms, 180 k-points): 11 s on 4 vCPUs (AMD EPYC)."]}}